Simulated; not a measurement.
{"formula": "Ba2Zn3In4Ge", "space_group": "P-4m2", "property": "electric field gradients and quadrupole couplings", "method": {"name": "r²SCAN", "program": "dft", "known_error": "In our tests on 74 crystals, 83 quadrupole couplings of various elements lay typically 10% from the measured ones, and within 25% four times in five, though small ones can be far off."}, "notes": ["The gradients are for atoms at rest. Vzz is the tensor's principal value of largest size. A coupling is the size of eQVzz/h, for the isotope's tabulated quadrupole moment Q (Stone, IAEA, INDC(NDS)-0833, 2021). A site's number counts its element's sites in the structure's order.", "Spin–orbit coupling is left out, which can move the gradients at and beside In. In our tests it moved some heavy elements' by next to nothing, and Bi's in Bi₂Se₃ by over half."], "caution": "Some of these results are doubtful; see the notes after them.", "values": {"sites": {"Ba": {"Vzz_1e21_V_per_m2": -3.67, "asymmetry": 0.55, "isotope": "137Ba", "quadrupole_coupling_size_MHz": 21.0, "highest_NQR_line_MHz": 11.0}, "Zn1": {"Vzz_1e21_V_per_m2": -4.96, "asymmetry": 0.0, "isotope": "67Zn", "quadrupole_coupling_size_MHz": 14.6, "highest_NQR_line_MHz": 4.39}, "Zn2": {"Vzz_1e21_V_per_m2": -0.55, "asymmetry": 0.47, "isotope": "67Zn", "quadrupole_coupling_size_MHz": 1.63, "highest_NQR_line_MHz": 0.47}, "In1": {"Vzz_1e21_V_per_m2": -10.4, "asymmetry": 0.0, "Vzz_axis": "along c", "isotope": "115In", "quadrupole_coupling_size_MHz": 194, "highest_NQR_line_MHz": 32.4}, "In2": {"Vzz_1e21_V_per_m2": -10.1, "asymmetry": 0.0, "Vzz_axis": "along c", "isotope": "115In", "quadrupole_coupling_size_MHz": 188, "highest_NQR_line_MHz": 31.3}, "In3": {"Vzz_1e21_V_per_m2": 5.42, "asymmetry": 0.07, "Vzz_axis": "at right angles to c", "isotope": "115In", "quadrupole_coupling_size_MHz": 101, "highest_NQR_line_MHz": 16.8}, "Ge": {"Vzz_1e21_V_per_m2": -7.68, "asymmetry": 0.0, "isotope": "73Ge", "quadrupole_coupling_size_MHz": 36.4, "highest_NQR_line_MHz": 6.06}}}, "structure": {"cell": {"a": 4.736, "c": 11.484}, "sites": [["Ba", "2g", 0, 0.5, 0.2422], ["Zn", "1a", 0, 0, 0], ["Zn", "2g", 0, 0.5, 0.6342], ["In", "1c", 0.5, 0.5, 0.5], ["In", "1d", 0, 0, 0.5], ["In", "2g", 0, 0.5, 0.8705], ["Ge", "1b", 0.5, 0.5, 0]], "relaxed_in": "r²SCAN", "starting_structure": "a calculated one from the Alexandria database"}, "ground_state": {"method": "r²SCAN", "program": "dft", "energy_above_hull_meV_per_atom": 54, "magnetic_order": "none"}, "notes_on_the_results": {"notes": ["By Löwdin's projections, In1's p orbital along the axis of Vzz holds 0.98 electrons, and the two across it 0.75 each on average; In2's p orbital along the axis of Vzz holds 0.97 electrons, and the two across it 0.75 each on average; In3's p orbital along the axis of Vzz holds 0.65 electrons, and the two across it 0.90 each on average. These counts move charge from anions to cations, so they compare only between sites with like neighbours, and to about 0.03 electron. In our tests such counts followed large changes of a gradient, but not always those of about 10%.", "At Ba, Zn1, Zn2 and Ge, a coarser mesh of k-points may change the gradient by up to a quarter, or by 0.04 × 10²¹ V/m² where it is small."]}, "run_times": {"this_property": ["r²SCAN single point with electric field gradients, 2 runs (10 atoms): 20 s (726 k-points) and 28 s (1,440 k-points) on 16 vCPUs (AMD EPYC).", "r²SCAN single point (10 atoms, 384 k-points): 51 s on 4 vCPUs (AMD EPYC).", "Together these used 16 vCPU-minutes."]}}